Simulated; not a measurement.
{"formula": "Nb4S9Br8", "space_group": "I4mm", "property": "electric field gradients and quadrupole couplings", "method": {"name": "r²SCAN+rVV10", "program": "dft", "known_error": "In our tests on 74 crystals, 83 quadrupole couplings of various elements lay typically 10% from the measured ones, and within 25% four times in five, though small ones can be far off."}, "notes": ["The gradients are for atoms at rest. Vzz is the tensor's principal value of largest size. A coupling is the size of eQVzz/h, for the isotope's tabulated quadrupole moment Q (Stone, IAEA, INDC(NDS)-0833, 2021). A site's number counts its element's sites in the structure's order."], "caution": "Some of these results are doubtful; see the notes after them.", "structure": {"cell": {"a": 12.776, "c": 6.954}, "sites": [["Nb", "8d", 0.1841, 0, 0], ["S", "2a", 0, 0, 0.109], ["S", "8c", 0.1357, 0.1357, 0.7559], ["S", "8c", 0.1977, 0.1977, 0.0026], ["Br", "8d", 0.2336, 0, 0.3479], ["Br", "8d", 0.3615, 0, 0.852]], "relaxed_in": "r²SCAN+rVV10", "starting_structure": "a guess, made by putting other elements into another crystal's structure, and relaxing or resizing it with learned potentials"}, "values": {"sites": {"Nb": {"Vzz_1e21_V_per_m2": 4.48, "asymmetry": 0.18, "isotope": "93Nb", "quadrupole_coupling_size_MHz": 34.6, "highest_NQR_line_MHz": 5.76}, "S1": {"Vzz_1e21_V_per_m2": -6.19, "asymmetry": 0.0, "isotope": "33S", "quadrupole_coupling_size_MHz": 10.4, "highest_NQR_line_MHz": 5.19}, "S2": {"Vzz_1e21_V_per_m2": 18.0, "asymmetry": 0.08, "isotope": "33S", "quadrupole_coupling_size_MHz": 30.2, "highest_NQR_line_MHz": 15.1}, "S3": {"Vzz_1e21_V_per_m2": 20.6, "asymmetry": 0.13, "isotope": "33S", "quadrupole_coupling_size_MHz": 34.6, "highest_NQR_line_MHz": 17.3}, "Br1": {"Vzz_1e21_V_per_m2": 22.3, "asymmetry": 0.83, "Vzz_axis": "towards a neighbouring Nb", "isotope": "79Br", "quadrupole_coupling_size_MHz": 166, "highest_NQR_line_MHz": 92.1}, "Br2": {"Vzz_1e21_V_per_m2": 21.7, "asymmetry": 0.61, "Vzz_axis": "towards a neighbouring Nb", "isotope": "79Br", "quadrupole_coupling_size_MHz": 162, "highest_NQR_line_MHz": 86.0}}}, "ground_state": {"method": "r²SCAN+rVV10", "program": "dft", "energy_above_hull_meV_per_atom": 42, "magnetic_order": "none"}, "notes_on_the_results": {"notes": ["By Löwdin's projections, Br1's p orbital along the axis of Vzz holds 1.63 electrons, and the two across it 1.84 each on average; Br2's p orbital along the axis of Vzz holds 1.61 electrons, and the two across it 1.82 each on average. These counts move charge from anions to cations, so they compare only between sites with like neighbours, and to about 0.03 electron. In our tests such counts followed large changes of a gradient, but not always those of about 10%.", "Where the asymmetry is near 1, Vzz's sign and axis say little.", "The remaining notes are on the crystal's structure and ground state.", "In our tests on crystals of molecules, so narrow a gap in r²SCAN+rVV10 was typically 25 to 40% narrower than HSE06's."]}, "run_times": {"this_property": ["r²SCAN+rVV10 single point with electric field gradients (21 atoms, 81 k-points): 17 s on 16 vCPUs (Intel Xeon).", "r²SCAN+rVV10 single point (21 atoms, 81 k-points): 43 s on 16 vCPUs (Intel Xeon).", "Together these used 16 vCPU-minutes."]}}